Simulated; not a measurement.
{"formula": "Li3Np3TiS8", "space_group": "R-3m", "property": "band gap", "method": {"name": "HSE06, without phonons or spin–orbit coupling", "program": "dft", "known_error": "We have no test on such magnets, and in our tests on four magnetic dioxides of actinides HSE06 missed the measured gap by 0.3 eV on average."}, "notes": ["The least direct gap is taken within one spin.", "HSE06 can hold up moments and open a false gap in a compound that is really a metal, as many with one d electron or a mixed valence are.", "HSE06 with spin–orbit coupling isn't set up here for magnets.", "Spin–orbit coupling, which is left out, splits a partly filled f shell, and may change this gap markedly.", "Coordinates of k are in the reciprocal axes of the conventional cell.", "The remaining notes are on the crystal's structure and ground state.", "A partly filled 5f shell has several states in r²SCAN, and a calculation can end in one that is up to 0.1 eV per atom above the lowest, with another gap and another ranking of the magnetic orders.", "The ground state's moments on neptunium are the spins alone, without the orbital moments that spin–orbit coupling brings. The real moments on neptunium, and their order, may be quite different, or they may vanish.", "r²SCAN puts the filled 5f levels of neptunium too high and the empty ones too low, which can close a gap, and then makes its magnetic order unreliable.", "r²SCAN can give a metal moments that are too large, or that the real one lacks, and can choose the wrong order."], "caution": "The crystal's structure or ground state is in some doubt; see the notes after the results.", "structure": {"cell": {"a": 7.849, "c": 18.296}, "sites": [["Li", "9d", 0.5, 0, 0.5], ["Np", "9e", 0.5, 0, 0], ["Ti", "3a", 0, 0, 0], ["S", "6c", 0, 0, 0.2473], ["S", "18h", 0.1506, 0.8494, 0.0784]], "relaxed_in": "r²SCAN", "starting_structure": "a calculated one from the Alexandria database"}, "values": {"band_gap_eV": 0.29, "gap_type": "indirect", "valence_top_at": "zone-boundary point k = (0, 0, 1.5)", "conduction_bottom_at": "Γ", "least_direct_gap_eV": 0.37, "least_direct_gap_at": "Γ", "band_gap_with_spin_orbit_eV": null}, "ground_state": {"method": "r²SCAN", "program": "dft", "energy_above_hull_meV_per_atom": 39, "band_gap_eV": 0.0, "band_gap_with_spin_orbit_eV": 0.0, "magnetic_order": "ferromagnetic", "kind_of_order_is_decided_in_this_method": false}, "notes_on_the_results": {"notes": ["Both edges belong to the majority spin.", "The remaining notes are on the crystal's structure and ground state.", "The magnetic order is undecided, since the lowest states are too close to rank with confidence.", "The Ti ions lie on a symmetry axis and, by a rough count from the net moment, may have their d level partly filled, and no run started from a Jahn–Teller distortion that alternates from ion to ion. So r²SCAN could have missed a gap that needs such a distortion, or an order of the orbitals or charges.", "The ground state's bands, in r²SCAN, touch or overlap only slightly, and that functional can close a real gap.", "Spin–orbit coupling takes the ground state's density of states at the Fermi level from 0.10 to 0.13 per eV per atom."]}, "run_times": {"this_property": ["HSE06 single point with band energies, 3 runs (15 atoms, 4×4×4 k-mesh, bands at 3 k-points, spin-polarised): 8.1 to 13 min each on 16 vCPUs (Intel Xeon), summing to 30 min.", "HSE06 single point with band energies (15 atoms, 4×4×4 k-mesh, bands at 3 k-points, spin-polarised): 3.4 min on 32 vCPUs (AMD EPYC).", "PBEsol+U single point, 3 runs (15 atoms, 2×2×2 k-mesh, spin-polarised): 7 to 47 s each on 4 vCPUs (AMD EPYC), summing to 70 s.", "PBEsol+U search for the lowest filling of the orbitals (15 atoms, 2×2×2 k-mesh, spin-polarised, light settings): 1.8 min on 4 vCPUs (AMD EPYC).", "Together these used 10 vCPU-hours."]}}